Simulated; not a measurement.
{"formula": "BaNd2CuO5", "space_group": "P4/mbm", "property": "shifts of the vibrations at Γ with pressure", "method": {"name": "harmonic modes at Γ, from force constants by displacements in r²SCAN, in cells with 2% less and more volume, with the shape and atoms relaxed, in the same magnetic order", "program": "Our DFT code, with our own scripts for the modes and their slopes", "known_error": "We haven't tested a magnet's slopes against measurement, but in 14 insulators without moments, half of 62 measured slopes, all under 10 cm⁻¹ per GPa, were met within 0.4."}, "notes": ["A Grüneisen parameter is −d ln ν/d ln V, and a slope is that times the frequency over the bulk modulus, both at zero pressure and 0 K.", "In our tests, two codes' Grüneisen parameters differed by up to 0.15 for lines above 170 cm⁻¹, and mostly by up to 0.4 for those from 90 to 150, and none under 90 was compared. For a line near 90 cm⁻¹ that pressure softens fast, they were −5.9 and −4.4.", "Polar modes are taken at their transverse frequencies.", "Our tests of these vibrations against measurement had no crystal with a partly filled 4f shell in the core.", "The remaining notes are on the crystal's structure and ground state.", "Nd is calculated as trivalent, with its 4f electrons held in the core, so their moment and levels are left out. Its PAW file is pslibrary's, regenerated with an added f projector that was set by agreement with VASP.", "r²SCAN can choose the wrong magnetic order, or give one to a crystal that really has none."], "caution": "The crystal's structure or ground state is in some doubt; see the notes after the results.", "structure": {"cell": {"a": 6.72, "c": 5.824}, "sites": [["Ba", "2a", 0, 0, 0], ["Nd", "4h", 0.1723, 0.6723, 0.5], ["Cu", "2d", 0, 0.5, 0], ["O", "2b", 0, 0, 0.5], ["O", "8k", 0.3612, 0.8612, 0.2413]], "relaxed_in": "r²SCAN", "starting_structure": "a measured one from the Crystallography Open Database"}, "values": {"highest_mode_slope_cm-1_per_GPa": 5.9, "highest_mode_gruneisen_parameter": 1.21, "least_gruneisen_parameter_of_modes_from_50_cm-1": 0.77, "modes": [{"frequency_cm-1": 87, "symmetry": "Eu", "allowed_in": "infrared", "gruneisen_parameter": 2.5, "slope_cm-1_per_GPa": 1.6, "kinetic_energy_and_motion": "Ba 93%"}, {"frequency_cm-1": 92, "symmetry": "A1u", "allowed_in": "neither Raman nor infrared", "gruneisen_parameter": 4.0, "slope_cm-1_per_GPa": 2.7, "kinetic_energy_and_motion": "Ba 89%"}, {"frequency_cm-1": 93, "symmetry": "Eu", "allowed_in": "infrared", "gruneisen_parameter": 2.8, "slope_cm-1_per_GPa": 1.9, "kinetic_energy_and_motion": "Ba 72%, Nd 25%"}, {"frequency_cm-1": 96, "symmetry": "B1g", "allowed_in": "Raman", "gruneisen_parameter": 2.8, "slope_cm-1_per_GPa": 2.0, "kinetic_energy_and_motion": "Nd 99%"}, {"frequency_cm-1": 104, "symmetry": "A2u", "allowed_in": "infrared", "gruneisen_parameter": 3.7, "slope_cm-1_per_GPa": 2.9, "kinetic_energy_and_motion": "Ba 71%"}, {"frequency_cm-1": 111, "symmetry": "A1u", "allowed_in": "neither Raman nor infrared", "gruneisen_parameter": 4.3, "slope_cm-1_per_GPa": 3.5, "kinetic_energy_and_motion": "O 90%"}, {"frequency_cm-1": 118, "symmetry": "B1u", "allowed_in": "neither Raman nor infrared", "gruneisen_parameter": 1.6, "slope_cm-1_per_GPa": 1.4, "kinetic_energy_and_motion": "Nd 99%"}, {"frequency_cm-1": 120, "symmetry": "Eg", "allowed_in": "Raman", "gruneisen_parameter": 2.3, "slope_cm-1_per_GPa": 2.0, "kinetic_energy_and_motion": "Nd 92%"}, {"frequency_cm-1": 149, "symmetry": "Eu", "allowed_in": "infrared", "gruneisen_parameter": 2.1, "slope_cm-1_per_GPa": 2.4, "kinetic_energy_and_motion": "Cu 65%, O 19%; shifts CuO₄ groups"}, {"frequency_cm-1": 161, "symmetry": "A1g", "allowed_in": "Raman", "gruneisen_parameter": 2.1, "slope_cm-1_per_GPa": 2.5, "kinetic_energy_and_motion": "Nd 100%"}, {"frequency_cm-1": 169, "symmetry": "Eu", "allowed_in": "infrared", "gruneisen_parameter": 1.9, "slope_cm-1_per_GPa": 2.4, "kinetic_energy_and_motion": "Nd 80%, Cu 16%"}, {"frequency_cm-1": 177, "symmetry": "Eg", "allowed_in": "Raman", "gruneisen_parameter": 3.4, "slope_cm-1_per_GPa": 4.5, "kinetic_energy_and_motion": "O 93%; turns CuO₄ groups"}, {"frequency_cm-1": 178, "symmetry": "A2g", "allowed_in": "neither Raman nor infrared", "gruneisen_parameter": 2.53, "slope_cm-1_per_GPa": 3.4, "kinetic_energy_and_motion": "Nd 85%, O 15%"}, {"frequency_cm-1": 182, "symmetry": "B2u", "allowed_in": "neither Raman nor infrared", "gruneisen_parameter": 2.72, "slope_cm-1_per_GPa": 3.7, "kinetic_energy_and_motion": "O 100%; bends CuO₄ groups"}, {"frequency_cm-1": 194, "symmetry": "B1u", "allowed_in": "neither Raman nor infrared", "gruneisen_parameter": 2.04, "slope_cm-1_per_GPa": 2.9, "kinetic_energy_and_motion": "Cu 61%, O 38%; shifts CuO₄ groups"}, {"frequency_cm-1": 202, "symmetry": "Eu", "allowed_in": "infrared", "gruneisen_parameter": 2.1, "slope_cm-1_per_GPa": 3.2, "kinetic_energy_and_motion": "Cu 42%, Nd 27%, O 27%; shifts CuO₄ groups"}, {"frequency_cm-1": 222, "symmetry": "A2u", "allowed_in": "infrared", "gruneisen_parameter": 1.92, "slope_cm-1_per_GPa": 3.2, "kinetic_energy_and_motion": "O 53%, Cu 29%, Nd 18%"}, {"frequency_cm-1": 236, "symmetry": "B2g", "allowed_in": "Raman", "gruneisen_parameter": 1.2, "slope_cm-1_per_GPa": 2.1, "kinetic_energy_and_motion": "Nd 99%"}, {"frequency_cm-1": 236, "symmetry": "B1g", "allowed_in": "Raman", "gruneisen_parameter": 2.08, "slope_cm-1_per_GPa": 3.7, "kinetic_energy_and_motion": "O 99%; turns CuO₄ groups"}, {"frequency_cm-1": 248, "symmetry": "Eu", "allowed_in": "infrared", "gruneisen_parameter": 1.38, "slope_cm-1_per_GPa": 2.6, "kinetic_energy_and_motion": "O 70%, Cu 28%; bends CuO₄ groups"}, {"frequency_cm-1": 254, "symmetry": "Eg", "allowed_in": "Raman", "gruneisen_parameter": 1.56, "slope_cm-1_per_GPa": 3.0, "kinetic_energy_and_motion": "O 100%; turns CuO₄ groups"}, {"frequency_cm-1": 271, "symmetry": "A2u", "allowed_in": "infrared", "gruneisen_parameter": 0.77, "slope_cm-1_per_GPa": 1.6, "kinetic_energy_and_motion": "O 71%, Nd 24%"}, {"frequency_cm-1": 308, "symmetry": "A2g", "allowed_in": "neither Raman nor infrared", "gruneisen_parameter": 0.94, "slope_cm-1_per_GPa": 2.2, "kinetic_energy_and_motion": "O 85%, Nd 15%; turns CuO₄ groups"}, {"frequency_cm-1": 332, "symmetry": "A2u", "allowed_in": "infrared", "gruneisen_parameter": 0.98, "slope_cm-1_per_GPa": 2.4, "kinetic_energy_and_motion": "O 59%, Cu 41%; bends CuO₄ groups"}, {"frequency_cm-1": 333, "symmetry": "Eu", "allowed_in": "infrared", "gruneisen_parameter": 1.93, "slope_cm-1_per_GPa": 4.8, "kinetic_energy_and_motion": "O 87%; stretches Nd–O"}, {"frequency_cm-1": 333, "symmetry": "A1u", "allowed_in": "neither Raman nor infrared", "gruneisen_parameter": 0.94, "slope_cm-1_per_GPa": 2.3, "kinetic_energy_and_motion": "O 99%"}, {"frequency_cm-1": 341, "symmetry": "B1u", "allowed_in": "neither Raman nor infrared", "gruneisen_parameter": 0.82, "slope_cm-1_per_GPa": 2.1, "kinetic_energy_and_motion": "O 74%, Cu 26%; bends CuO₄ groups"}, {"frequency_cm-1": 346, "symmetry": "Eu", "allowed_in": "infrared", "gruneisen_parameter": 1.34, "slope_cm-1_per_GPa": 3.5, "kinetic_energy_and_motion": "O 87%; bends CuO₄ groups"}, {"frequency_cm-1": 411, "symmetry": "A1g", "allowed_in": "Raman", "gruneisen_parameter": 0.89, "slope_cm-1_per_GPa": 2.7, "kinetic_energy_and_motion": "O 100%; bends CuO₄ groups"}, {"frequency_cm-1": 417, "symmetry": "B2g", "allowed_in": "Raman", "gruneisen_parameter": 0.99, "slope_cm-1_per_GPa": 3.1, "kinetic_energy_and_motion": "O 100%; bends CuO₄ groups"}, {"frequency_cm-1": 429, "symmetry": "Eu", "allowed_in": "infrared", "gruneisen_parameter": 1.51, "slope_cm-1_per_GPa": 4.8, "kinetic_energy_and_motion": "O 98%; stretches Nd–O"}, {"frequency_cm-1": 437, "symmetry": "Eg", "allowed_in": "Raman", "gruneisen_parameter": 2.14, "slope_cm-1_per_GPa": 7.0, "kinetic_energy_and_motion": "O 99%; stretches Cu–O antisymmetrically"}, {"frequency_cm-1": 539, "symmetry": "B1u", "allowed_in": "neither Raman nor infrared", "gruneisen_parameter": 1.69, "slope_cm-1_per_GPa": 6.8, "kinetic_energy_and_motion": "O 88%; stretches Cu–O antisymmetrically"}, {"frequency_cm-1": 553, "symmetry": "A2u", "allowed_in": "infrared", "gruneisen_parameter": 1.6, "slope_cm-1_per_GPa": 6.6, "kinetic_energy_and_motion": "O 91%; stretches Cu–O antisymmetrically"}, {"frequency_cm-1": 589, "symmetry": "Eu", "allowed_in": "infrared", "gruneisen_parameter": 1.45, "slope_cm-1_per_GPa": 6.4, "kinetic_energy_and_motion": "O 92%; stretches Cu–O antisymmetrically"}, {"frequency_cm-1": 634, "symmetry": "A1g", "allowed_in": "Raman", "gruneisen_parameter": 1.25, "slope_cm-1_per_GPa": 5.9, "kinetic_energy_and_motion": "O 100%; stretches Cu–O symmetrically"}, {"frequency_cm-1": 650, "symmetry": "B2g", "allowed_in": "Raman", "gruneisen_parameter": 1.21, "slope_cm-1_per_GPa": 5.9, "kinetic_energy_and_motion": "O 99%; stretches Cu–O symmetrically"}], "bulk_modulus_GPa": 134, "percent_change_of_axes_for_1_percent_of_volume": {"a": 0.35, "c": 0.3}}, "ground_state": {"method": "r²SCAN", "program": "our DFT code", "energy_above_hull_meV_per_atom": 0, "magnetic_order_without_4f_moments": "ferromagnetic", "kind_of_order_is_decided_in_this_method": false}, "notes_on_the_results": {"notes": ["A separate calculation of its harmonic spectrum, by frozen waves, found no imaginary mode at its own wavevectors.", "The remaining notes are on the crystal's structure and ground state.", "The magnetic order is undecided, since the lowest states are too close to rank with confidence.", "The gap depends on the order: in r²SCAN and on the same k-points, another state, with opposed spins and no net moment, has a gap that is 0.13 eV wider.", "Without a U, the gap in r²SCAN of a compound with moments on an open d shell can be several times too narrow."]}, "run_times": {"this_property": ["Our DFT code, r²SCAN relaxation in a fixed cell, 5 runs (18 atoms, 144 k-points, spin-polarised): from 19 s (1 step) to 32 s (4 steps) on 16 vCPUs (AMD EPYC), summing to 2.1 min.", "Our DFT code, r²SCAN finite-difference Γ-point phonons with their ground state, 3 runs (18 atoms, 54 k-points, spin-polarised): 2.6 to 6.2 min each on 16 vCPUs, summing to 14 min.", "Together these used 4.4 vCPU-hours."]}}